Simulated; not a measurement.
{"formula": "Ba4LaTi5O15", "space_group": "C2/m", "property": "electric field gradients and quadrupole couplings", "method": {"name": "r²SCAN+U (U = 1.4 eV on Ti)", "program": "dft", "known_error": "In our tests on 74 crystals, none a known magnet or with a U, 83 quadrupole couplings lay typically 10% from the measured ones, but small ones can be far off, and in four salts with nearly degenerate d orbitals Fe's Mössbauer splittings were mostly 1.6 to 3 times too large."}, "notes": ["The gradients are for atoms at rest. Vzz is the tensor's principal value of largest size. A coupling is the size of eQVzz/h, for the isotope's tabulated quadrupole moment Q (Stone, IAEA, INDC(NDS)-0833, 2021). A site's number counts its element's sites in the structure's order.", "The gradients are those of the magnetic state, whose order, uneven filling of the orbitals or slight distortion can give a site a gradient or an asymmetry that the structure's symmetry forbids. Where it makes a site's atoms differ, the largest is given. An NQR line leaves out the hyperfine field of that order, which would split it.", "The remaining notes are on the crystal's structure and ground state.", "r²SCAN+U can choose the wrong magnetic order, or give one to a crystal that really has none."], "caution": "Some of these results are doubtful; see the notes after them.", "values": {"sites": {"Ba1": {"Vzz_1e21_V_per_m2": 2.15, "asymmetry": 0.65, "isotope": "137Ba", "quadrupole_coupling_size_MHz": 12.3, "highest_NQR_line_MHz": 6.56}, "Ba2": {"Vzz_1e21_V_per_m2": 2.32, "asymmetry": 0.14, "isotope": "137Ba", "quadrupole_coupling_size_MHz": 13.2, "highest_NQR_line_MHz": 6.64}, "La": {"Vzz_1e21_V_per_m2": 2.73, "asymmetry": 0.91, "Vzz_axis": "along b (towards a neighbouring O)", "isotope": "139La", "quadrupole_coupling_size_MHz": 13.6, "highest_NQR_line_MHz": 2.66}, "Ti1": {"Vzz_1e21_V_per_m2": -1.49, "asymmetry": 0.39, "isotope": "49Ti", "quadrupole_coupling_size_MHz": 8.92, "highest_NQR_line_MHz": 1.88}, "Ti2": {"Vzz_1e21_V_per_m2": -0.6, "asymmetry": 0.2, "isotope": "49Ti", "quadrupole_coupling_size_MHz": 3.6, "highest_NQR_line_MHz": 0.768}, "Ti3": {"Vzz_1e21_V_per_m2": 0.89, "asymmetry": 0.08, "isotope": "49Ti", "quadrupole_coupling_size_MHz": 5.33, "highest_NQR_line_MHz": 1.14}, "O1": {"Vzz_1e21_V_per_m2": -2.47, "asymmetry": 0.39, "isotope": "17O", "quadrupole_coupling_size_MHz": 1.53, "highest_NQR_line_MHz": 0.446}, "O2": {"Vzz_1e21_V_per_m2": 2.48, "asymmetry": 0.12, "isotope": "17O", "quadrupole_coupling_size_MHz": 1.54, "highest_NQR_line_MHz": 0.46}, "O3": {"Vzz_1e21_V_per_m2": 2.04, "asymmetry": 0.83, "isotope": "17O", "quadrupole_coupling_size_MHz": 1.26, "highest_NQR_line_MHz": 0.344}, "O4": {"Vzz_1e21_V_per_m2": 2.41, "asymmetry": 0.02, "isotope": "17O", "quadrupole_coupling_size_MHz": 1.49, "highest_NQR_line_MHz": 0.448}, "O5": {"Vzz_1e21_V_per_m2": 2.13, "asymmetry": 0.84, "isotope": "17O", "quadrupole_coupling_size_MHz": 1.32, "highest_NQR_line_MHz": 0.358}, "O6": {"Vzz_1e21_V_per_m2": 2.08, "asymmetry": 0.92, "isotope": "17O", "quadrupole_coupling_size_MHz": 1.29, "highest_NQR_line_MHz": 0.345}}}, "structure": {"cell": {"a": 16.888, "b": 5.644, "c": 6.898, "beta": 105.68}, "sites": [["Ba", "4i", 0.2003, 0, 0.8004], ["Ba", "4i", 0.3997, 0, 0.5968], ["La", "2a", 0, 0, 0], ["Ti", "2c", 0, 0, 0.5], ["Ti", "4i", 0.1998, 0, 0.3015], ["Ti", "4i", 0.4002, 0, 0.0977], ["O", "2b", 0, 0.5, 0], ["O", "4f", 0.25, 0.25, 0.5], ["O", "4i", 0.098, 0, 0.3948], ["O", "4i", 0.2993, 0, 0.1953], ["O", "8j", 0.0481, 0.2445, 0.7075], ["O", "8j", 0.1445, 0.2445, 0.0985]], "relaxed_in": "r²SCAN+U (U = 1.4 eV on Ti)", "starting_structure": "a guess, made by putting other elements into another crystal's structure, and relaxing or resizing it with learned potentials"}, "ground_state": {"method": "r²SCAN+U", "program": "dft", "energy_above_hull_meV_per_atom": 0, "magnetic_order": "ferromagnetic"}, "notes_on_the_results": {"notes": ["At Ba1, Ba2, Ti1, Ti2, Ti3, O1, O2, O3, O4, O5 and O6, a coarser mesh of k-points may change the gradient by up to a quarter, or by 0.04 × 10²¹ V/m² where it is small.", "Where the asymmetry is near 1, Vzz's sign and axis say little.", "The remaining notes are on the crystal's structure and ground state.", "The electrons with a U may settle in several states, and this is the lowest that a search found in this cell.", "The ground state's Fermi level lies about 0.4 eV above a gap of about 2.4 eV, with 1 electron between them for every 25 atoms. A functional without exact exchange, or a high symmetry, can spread out a carrier that the real crystal traps.", "The crystal comes out as a metal with its U, which suits insulators: a U favours moments, and an order of charges or orbitals that would open a gap can be missed."]}, "run_times": {"this_property": ["r²SCAN+U single point with electric field gradients, 2 runs (25 atoms, spin-polarised): 52 s (200 k-points) and 91 s (360 k-points) on 16 vCPUs (AMD EPYC)."]}}